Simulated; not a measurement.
{"fragment": "cyclo[CH(SiI3)CHCHCHCH]", "formula": "SiC5H5I3", "face": "C54-TiSi₂(131)", "about": "Part of a network of reactions for the thermal atomic layer deposition of TiSi2 on itself. The slab was cut from the crystal at rev-vdW-DF2's lattice (a = 4.805, b = 8.267, c = 8.541 Å), and is 7.5 Å thick, with its lowest 50% of atoms held and Si and Ti outermost. In rev-vdW-DF2 its surface energy is 10% above that of the lowest face that was tried, (111), at chemical potentials midway between those of the film's equilibria with its two neighbouring solids. In rev-vdW-DF2's tests of this slab with Cl, CO and an adatom, a finer k-mesh than the energies' moved an energy of adsorption by up to 0.01 eV (0.8%), a wider cell (where the site was the same) by 0.008 eV (0.5%), and more held layers by 0.01 eV (0.7%), where the percentages are of those energies' mean size. By rev-vdW-DF2's static energies this ending would take up more Si even at the film's Si-poor limit, so a lone fragment here binds to a face that would probably be partly covered. The film is taken to be this form of the crystal, though it may grow in another, or be amorphous.", "method": "Plane-wave PAW DFT. rev-vdW-DF2 made the structures and vibrations, from starts that learned potentials proposed, and r²SCAN+rVV10, optB88-vdW and RPBE are single points on those structures. optB88-vdW is close kin to rev-vdW-DF2, so their agreement shows little, and RPBE has no dispersion, so it binds large fragments too weakly. A star marks what is adsorbed. Each fragment is alone in its cell on a clean face, where a film that grows is crowded and rough. Energies are electronic, with no zero-point energy unless they say so. The slab is Ti24Si48, with its lowest 36 atoms held, in a cell of 1.11 nm² by 27.5 Å, with a dipole correction. Its k-mesh is 2×2 shifted for structures and 3×3 shifted for energies, which are extrapolated from a Gaussian smearing of 0.2 eV. Each energy had a search for lower electronic states. rev-vdW-DF2's also tested for a magnet, and the other methods have spin only where it found one. Free molecules and solids were relaxed in rev-vdW-DF2 too, in cells and meshes of their own, and each method has one cutoff for them and the slab. Atoms count as bonded within 1.22 times the sum of their covalent radii plus 0.1 Å, and hollows of different stacking aren't told apart. Wavenumbers are with the slab held still, so by the reduced mass the stretch of a bond to one of its atoms is too low, by up to about half where that atom is much the lighter.", "search": "The learned potential PET-MAD relaxed 112 starts, which were made by bringing the free molecule down onto the face, so a form that lies behind a barrier isn't among them. It then tried 96 changes to the lowest. Another learned potential relaxed 144 more starts. DFT relaxed 5 of the proposed structures.", "known_errors": ["Against 9 binding energies of H, O and small molecules on Ru, Rh and Ir, derived from measurements, the mean absolute error was 0.33 eV (29% of the mean size) in rev-vdW-DF2, 0.49 (43%) in r²SCAN+rVV10, 0.33 (29%) in optB88-vdW and 0.29 (25%) in RPBE. In rev-vdW-DF2, all of them were too strong. RPBE's error is mostly that of NH₃ and two alkanes, which it binds too weakly or not at all. In rev-vdW-DF2, 7 differences between them of over 0.2 eV (0.61 on average) were 25% off, and 100% had the right sign. So rev-vdW-DF2 missed our pass mark (0.2 eV and 25%, with differences under 50% off and 85% right in sign). Trends between faces are barely tested. No measured case had a halogen, a precursor or a large ligand, or was on Mo or a compound.", "A random 75 early fragments were searched again, about three times as hard and from another seed. In rev-vdW-DF2 that found a state over 0.1 eV lower (3% of a mean formation energy) in 6 of them, by at most 0.8 eV. The larger ones among them had had about 50 to 65 starts on PET-MAD, where later ones have 112."], "first_starts_that_became_something_else_on_PET-MAD": {"cyclo[CH(SiI2)CHCHCHCH]* + I*": 8, "[CH]12[CH]3[CH]4[CH]5[CH]1[Si]2345* + 3 I*": 4, "cyclo[CH(Si)CHCHCHCH]* + 3 I*": 4}, "adsorption_energy_eV": {"reaction": "cyclo[CH(SiI3)CHCHCHCH](g) → cyclo[CH(SiI3)CHCHCHCH]*", "rev-vdW-DF2": -2.39, "r²SCAN+rVV10": -2.29, "optB88-vdW": -2.41, "RPBE": -0.49, "range": "1.92 eV, 101% of their mean size (0.12 eV without RPBE)", "signs": "agree"}, "formation_energy_eV": {"reaction": "3 HI(g) + SiH4(g) + 5 CH4(g) → cyclo[CH(SiI3)CHCHCHCH]* + 11 H2(g)", "rev-vdW-DF2": 1.42, "r²SCAN+rVV10": 2.2, "optB88-vdW": 1.31, "RPBE": 4.38, "range": "3.07 eV, 132% of their mean size (0.89 eV without RPBE)", "signs": "agree"}, "desorption": {"about": "Whole, by detailed balance with an ideal gas, assuming that every collision sticks with no barrier, on 15 sites a nm². It may react sooner. The adsorbate's atoms vibrate harmonically on a rigid slab, with imaginary modes and those under 50 cm⁻¹ raised to that, which understates the entropy of what is loosely bound.", "°C": [200, 300, 400], "rev-vdW-DF2_zero_point_change_on_adsorbing_eV": -0.03, "free_energy_of_adsorption_at_10_Pa_eV": {"rev-vdW-DF2": [-0.88, -0.57, -0.26], "r²SCAN+rVV10": [-0.78, -0.47, -0.16], "optB88-vdW": [-0.9, -0.59, -0.28]}, "log10_rate_constant_per_s": {"rev-vdW-DF2": [-5.8, -1.5, 1.5], "r²SCAN+rVV10": [-4.8, -0.6, 2.3], "optB88-vdW": [-6.0, -1.6, 1.4], "range": [1.2, 1.0, 0.9]}, "unbound_at_this_structure_or_too_weakly_bound_for_a_rate_in": ["RPBE"]}, "in_rev-vdW-DF2": {"bonded": "I to 1 Ti; C to 1 Ti (×4)", "bonds_to_the_slab_Å": {"I3–Ti(s)": [2.83], "C7–Ti(s)": [2.48], "C9–Ti(s)": [2.39], "C11–Ti(s)": [2.32], "C13–Ti(s)": [2.32]}, "own_bonds_Å": {"I1–Si2": 2.49, "Si2–I3": 2.66, "Si2–I4": 2.48, "Si2–C5": 1.97, "C5–C7": 1.49, "C7–C9": 1.42, "C9–C11": 1.41, "C5–C13": 1.5, "C11–C13": 1.44}, "bader_charge_e": -0.83, "bader_charges_e": {"I1": -0.41, "Si2": 1.49, "I3": -0.41, "I4": -0.4, "C5": -0.55, "C7": -0.19, "C9": -0.12, "C11": -0.15, "C13": -0.28}, "work_function_eV": {"clean": 4.38, "with_it": 4.5}, "d_band_centre_of_the_bonded_atoms_when_clean_eV": 0.95, "largest_move_of_a_slab_atom_Å": 0.2, "wavenumbers_cm-1": "11 20 23 39 41 56 67 83 91 101 149 201 224 284 300 314 386 430 573 599 742 749 772 807 822 869 936 962 1016 1045 1056 1140 1186 1208 1295 1358 1390 2568 2962 3104 3119 3135", "poses_and_their_eV_above_it_on_the_structures_mesh": [["I to 1 Ti; C to 1 Ti (×4)", 0.0], ["I to 1 Ti (×2); C to 1 Si and 1 Ti; C to 1 Si", 0.01], ["I to 1 Ti (×2); C to 1 Si (×2)", 0.03]], "structure_Å": "I1 0.00 0.00 4.29; Si2 -1.39 2.00 3.76; I3 -3.71 1.12 2.79; I4 -1.78 3.42 5.76; C5 -0.72 2.96 2.17; H6 -1.45 2.48 1.46; C7 -0.82 4.44 2.22; H8 -1.72 4.97 2.53; C9 0.50 4.98 2.37; H10 0.73 6.01 2.61; C11 1.43 3.94 2.19; H12 2.51 4.03 2.33; C13 0.73 2.72 1.85; H14 1.19 1.73 1.95; Ti(s) -3.20 1.02 0.01; Ti(s) 0.45 4.23 0.10"}, "doubts": ["Some of these results are doubtful; see the notes after them."], "notes_on_the_results": {"doubts": ["In DFT 2 of its 5 starts didn't stay whole, and the lowest of those became cyclo[CH(Si)CHCHCHCH]* + 3 I*, so this minimum may be a high and short-lived one, whose energy is no guide to how strongly the face binds it."]}, "run_times": ["a search for a fragment's poses with the learned potential PET-MAD (86 atoms): 796 s on 16 vCPUs (Intel Xeon).", "relaxations with a learned potential, and not DFT (86 atoms): 24 s on one shared H100.", "rev-vdW-DF2 relaxation of a slab, 6 runs (72 to 86 atoms): 31 to 325 s each on 16 vCPUs (AMD EPYC, Intel Xeon).", "rev-vdW-DF2 single point on a slab, with a search for lower electronic states, 4 runs (72 to 86 atoms): 82 to 1,055 s each on 16 vCPUs (AMD EPYC, Intel Xeon).", "r²SCAN+rVV10 single point on a slab, with a search for lower electronic states, 2 runs (72 to 86 atoms): 186 to 293 s each on 16 vCPUs (AMD EPYC, Intel Xeon).", "optB88-vdW single point on a slab, with a search for lower electronic states, 2 runs (72 to 86 atoms): 39 to 106 s each on 16 vCPUs (AMD EPYC, Intel Xeon).", "RPBE single point on a slab, with a search for lower electronic states, 2 runs (72 to 86 atoms): 36 to 40 s each on 16 vCPUs (AMD EPYC).", "rev-vdW-DF2 force constants of an adsorbate by finite differences in the DFT code, 3 runs (86 atoms): 392 to 487 s each on 16 vCPUs (AMD EPYC, Intel Xeon)."]}